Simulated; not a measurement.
{"formula": "CaSe2", "space_group": "I4/mcm", "property": "relaxed structure and formation energy", "method": {"name": "r²SCAN", "program": "dft", "known_error": "On compounds other than oxides and halides in our tests, it missed measured formation enthalpies by 0.06 eV per atom and volumes by 1.6% on average. Its competing phases and elements may have used one too. Put on one zero, their energies agreed within 0.13 meV per atom in nine of ten, but about one magnetic run in fifty ended in another state."}, "notes": ["A learned potential took the relaxation's first steps, and DFT finished it. No distortion of lower symmetry was looked for, except any that an order of spins or orbitals brings, so the crystal may be unstable against one.", "The hull is built from a list of measured and predicted phases of these elements, in the same method. Most of those were relaxed by a learned potential and then loosely by DFT, which in a few left the potential's cell as it was.", "The formation energy is relative to fcc Ca and trigonal Se."], "values": {"formation_energy_eV_per_atom": -1.49, "energy_above_hull_meV_per_atom": 59, "cohesive_energy_eV_per_atom": 3.87, "band_gap_eV": 0.76, "gap_is_direct": false, "least_direct_gap_eV": 1.98, "density_g_per_cm3": 4.46, "volume_Å3_per_atom": 24.58, "magnetic_order": "none", "dimensions_of_bonding": 3, "is_polar": false, "nearest_neighbours_Å": {"Se–Se": 2.4, "Ca–Se": 3.08}, "neighbours": {"Ca": "8 Se at 3.08 Å [CaSe₈ square antiprism]", "Se": "1 Se at 2.40 Å and 4 Ca at 3.08 Å"}, "shortest_distances_of_other_pairs_Å": {"Ca–Ca": 3.76}, "lowest_mixture_of_other_formulas": [{"formula": "CaSe", "space_group": "Fm-3m", "share_of_atoms": 0.667, "formation_energy_eV_per_atom": -2.324, "structure_is_from": "the Materials Project"}, {"formula": "Se", "share_of_atoms": 0.333}], "energy_above_that_mixture_meV_per_atom": 59}, "structure": {"cell": {"a": 6.264, "c": 7.517}, "sites": [["Ca", "4a", 0, 0, 0.25], ["Se", "8h", 0.1355, 0.6355, 0]], "relaxed_in": "r²SCAN", "before_relaxation": {"source": "a calculated one from the Alexandria database", "space_group": "I4/mcm", "cell": {"a": 6.274, "c": 7.604}, "sites": [["Ca", "4a", 0, 0, 0.25], ["Se", "8h", 0.1371, 0.6371, 0]]}}, "notes_on_the_results": {"notes": ["Through its 8 Se, Ca shares faces with 2 Ca, edges with 4 Ca, and corners with 8 Ca.", "Another structure of this formula, one built by analogy with a form of MgSe₂, in space group Pa-3, lies 29 meV per atom above the crystal.", "No moments survive from a start with parallel spins.", "The band gap is indirect, from the zone-boundary point k = (0, 0, 1) to a point near k = (0.26, 0.26, 0). The least direct gap lies at a point near k = (0.82, 0.16, 0). Here k is in the reciprocal axes of the conventional cell.", "At its size, the gap in r²SCAN is typically 20 to 40% too narrow, by our tests, and can be under half the real one."]}, "run_times": {"relaxation_and_ground_state": ["The learned potential PET-MAD, first guess at the structure, which DFT may not use (6 atoms): 10 s on 4 vCPUs (AMD EPYC).", "r²SCAN single point, 2 runs (6 atoms): 7 s (75 k-points, spin-polarised) and 9 s (7×7×7 k-mesh) on 4 vCPUs (AMD EPYC).", "r²SCAN relaxation (6 atoms, 75 k-points, 4 steps): 8 s on 4 vCPUs (AMD EPYC).", "r²SCAN single point with band energies, 3 runs (6 atoms, 144 k-points): from 9 s (bands at 55 k-points) to 14 s (bands at 96 k-points) on 4 vCPUs (AMD EPYC), summing to 32 s.", "Together these used 4.4 vCPU-minutes."]}}